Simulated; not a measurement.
{"formula": "Ag3Br5", "space_group": "P-1", "property": "orbital make-up of the electronic states", "method": {"name": "r²SCAN+rVV10, with Löwdin's projections of the states", "program": "our DFT code", "known_error": "In our tests on 61 crystals, our DFT code and VASP agreed within 0.05 eV on a centre and 1 point on a share nine times in ten, but another choice of orbitals often changes a share by 10 to 60% of itself, and typically moves a centre by 0.1 eV, or by 0.3 for an early metal's d and 0.7 for a metal's p."}, "notes": ["Our DFT code projects the states on free atoms' orbitals, made orthogonal by Löwdin's method, and our own script averages over energy, so counts and shares are approximate.", "A shell's centre is the mean energy of the middle 80% of its filled states, over all its element's atoms, and its marks are the means around their 10% and 90% points. Its count includes its share of the bonds, so a formally empty shell has one too.", "Energies are from the valence-band top, and states are counted down to −12 eV, or −17 for Br 4p. A shell may have gaps between its marks, so its centre is a mean and needn't be a level. Weight in a distant band can pull a mark far out, and the centre too.", "The shares of the highest filled and the lowest empty state are means over any states that are degenerate with them. Those within 0.3 eV can differ, since a flatter band nearby can outweigh that state.", "The rest of the states lies in shells that aren't named, such as most elements' outer s, or in no orbital, as between the atoms. Most metals' empty p shells aren't projected on, so their neighbours' counts and shares take in part of that weight.", "These states are calculated without spin–orbit coupling, which would split Br 4p."], "caution": "The crystal's structure or ground state is in some doubt; see the notes after the results.", "values": {"filled_shells": {"Ag 4d": {"electrons_per_atom": 9.9, "centre_eV": -2.62, "lower_mark_eV": -4.0, "upper_mark_eV": -1.2}, "Br 4p": {"electrons_per_atom": 5.3, "centre_eV": -2.79, "lower_mark_eV": -5.0, "upper_mark_eV": -0.7}}, "shares_within_0.3_eV_of_the_valence_band_top_percent": {"Br 4p": 65, "Ag 4d": 33, "the rest": 2}, "shares_within_0.3_eV_of_the_conduction_band_bottom_percent": {"Br 4p": 89, "Ag 4d": 3, "the rest": 9}, "shares_of_the_highest_filled_state_percent": {"Br 4p": 74, "Ag 4d": 25, "the rest": 1}, "shares_of_the_lowest_empty_state_percent": {"Br 4p": 91, "the rest": 9}}, "structure": {"cell": {"a": 4.149, "b": 6.978, "c": 8.7, "alpha": 62.1, "beta": 74.11, "gamma": 86.17}, "sites": [["Ag", "1a", 0, 0, 0], ["Ag", "1e", 0.5, 0.5, 0], ["Ag", "1f", 0.5, 0, 0.5], ["Br", "1g", 0, 0.5, 0.5], ["Br", "2i", 0.1313, 0.4635, 0.7854], ["Br", "2i", 0.3974, 0.058, 0.2091]], "relaxed_in": "r²SCAN+rVV10", "starting_structure": "a calculated one from the Alexandria database"}, "ground_state": {"method": "r²SCAN+rVV10", "program": "our DFT code", "energy_above_hull_meV_per_atom": 63, "magnetic_order": "none"}, "notes_on_the_results": {"notes": ["The remaining notes are on the crystal's structure and ground state.", "The crystal's relaxation moved far from the starting structure.", "At its size, the gap in r²SCAN+rVV10 is typically 20 to 40% too narrow, by our tests, and can be under half the real one."]}, "run_times": {"this_property": ["Our DFT code, r²SCAN+rVV10 single point with density of states (8 atoms, 160 k-points, 1,008-point k-mesh for the density of states): 54 s on 16 vCPUs (Intel Xeon)."]}}